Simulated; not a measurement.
{"material": "amorphous Ta₀.₆Y₀.₄O₂.₁ on monolayer MoTe₂", "family": "amorphous insulators on monolayer channels", "design": {"channel": "MoTe2", "host": "Ta", "guest": "Y", "share": 0.4, "nitrogen": 0}, "what": "one cell of amorphous Ta₀.₆Y₀.₄O₂.₁", "formula": "Ta19Y13O67", "method": "Quenched from the melt with the learned potential PET-MAD, which also gave the vibrations, and relaxed with its cell in r²SCAN (our DFT code). The gap with vibrations is from one snapshot, so its difference from the gap at rest is noisy. A gap is at Γ. It passes over one filled level for every 20 anions, and up to as many empty ones that are spread over fewer than ten atoms. The optical permittivity is from r²SCAN in VASP.", "check_against_measurements": {"summary": "This method failed its check, against 20 barriers for holes by photoemission on MoS₂ and WS₂ of one or more layers. A change of insulator was 1.31 eV off (root mean square), where 0.5 was allowed and predicting no change gives 1.28. The values were 1.0 eV off, and the worst, one each of TiO₂ and ZnO, 2.5 eV. Three changes of channel on silica were 0.95 eV off, against 0.57. Six conduction edges by internal photoemission were from 0.4 eV too low to 1.4 eV too high. These figures are from before hydrogen was tethered to the anions in the melt. The channel's gap, which the barrier for electrons subtracts, is unchecked, as are the density, the permittivity and the bonds.", "properties": {}}, "caveats": ["By our own rule, a cell is partly crystallised if its cations' strongest Bragg peak is over half a perfect crystal's. Glassy ones have 0.15 to 0.4 of it, and some lie between.", "The hybrid's gaps of these glasses can miss those of real films by about 2 eV either way. Silica's is 9.9 eV against a measured 8.9 (Afanas'ev and Stesmans, 2000)."], "quench_ps": 13.8, "partly_crystallised": false, "density_g_cm3": 6.617, "optical_permittivity_zz": 3.854, "gap_ev": {"r2scan": 4.165, "hse06": 5.258, "dielectric_dependent_pbe0": 6.116, "dielectric_dependent_pbe0_with_vibrations": 5.906}, "cations": {"Ta": {"anions_around": 5.526, "median_bond_angstrom": 1.958}, "Y": {"anions_around": 6.923, "median_bond_angstrom": 2.329}}, "largest_force_left_ev_angstrom": 0.033, "structure_from_learned_potential": {"lattice_angstrom": [[11.25, 0.0, 0.0], [0.0, 11.25, 0.0], [0.0, 0.0, 11.25]], "sites_fractional": [["O", 0.0647, 0.6484, 0.6481], ["O", 0.4472, 0.1797, 0.3112], ["O", 0.978, 0.386, 0.5841], ["Ta", 0.6092, 0.042, 0.0641], ["Ta", 0.5607, 0.3136, 0.2958], ["O", 0.7411, 0.9407, 0.0394], ["Y", 0.5931, 0.8177, 0.2933], ["Ta", 0.1569, 0.1854, 0.9169], ["O", 0.7924, 0.5482, 0.9774], ["O", 0.4488, 0.6963, 0.7092], ["Y", 0.4199, 0.398, 0.9747], ["O", 0.6567, 0.9891, 0.3912], ["O", 0.9889, 0.2198, 0.87], ["Ta", 0.2798, 0.747, 0.3696], ["O", 0.6643, 0.1461, 0.1885], ["O", 0.7568, 0.7331, 0.2013], ["O", 0.9279, 0.7737, 0.8253], ["O", 0.5503, 0.8007, 0.4924], ["O", 0.8777, 0.0395, 0.4499], ["O", 0.4302, 0.4297, 0.6061], ["Ta", 0.3255, 0.3632, 0.7116], ["Y", 0.5537, 0.107, 0.7854], ["O", 0.014, 0.6366, 0.0096], ["O", 0.9043, 0.2499, 0.3342], ["O", 0.9851, 0.8497, 0.2315], ["O", 0.9239, 0.5904, 0.4661], ["O", 0.862, 0.3026, 0.059], ["O", 0.2651, 0.2656, 0.0121], ["Ta", 0.6053, 0.9461, 0.5485], ["O", 0.3063, 0.6467, 0.4984], ["Y", 0.8713, 0.1075, 0.994], ["O", 0.787, 0.3675, 0.7828], ["Ta", 0.3008, 0.0097, 0.5383], ["O", 0.8546, 0.7937, 0.4139], ["Ta", 0.7948, 0.1297, 0.3203], ["Ta", 0.8209, 0.642, 0.3317], ["Y", 0.5161, 0.588, 0.5203], ["O", 0.7514, 0.882, 0.6131], ["O", 0.2005, 0.4624, 0.6258], ["Ta", 0.0801, 0.9796, 0.1495], ["O", 0.1578, 0.7122, 0.8465], ["O", 0.692, 0.0912, 0.6419], ["Y", 0.2659, 0.6403, 0.6994], ["Y", 0.0745, 0.9041, 0.793], ["Ta", 0.0661, 0.511, 0.5305], ["Y", 0.2108, 0.6733, 0.0467], ["O", 0.204, 0.6515, 0.2561], ["O", 0.0797, 0.0341, 0.3229], ["O", 0.2218, 0.2863, 0.2548], ["O", 0.1933, 0.8557, 0.1093], ["O", 0.8802, 0.0574, 0.1964], ["O", 0.6533, 0.5655, 0.6556], ["O", 0.6509, 0.704, 0.8644], ["O", 0.8873, 0.5221, 0.2272], ["O", 0.5805, 0.4577, 0.8905], ["O", 0.5174, 0.9569, 0.9192], ["Y", 0.8718, 0.7291, 0.6169], ["Ta", 0.8563, 0.0346, 0.6404], ["O", 0.4296, 0.7103, 0.3019], ["O", 0.4824, 0.4382, 0.3716], ["Y", 0.3538, 0.9437, 0.0313], ["O", 0.9911, 0.9275, 0.0074], ["O", 0.0355, 0.4509, 0.8212], ["O", 0.4586, 0.057, 0.5723], ["O", 0.2367, 0.918, 0.6594], ["O", 0.9284, 0.1862, 0.6434], ["O", 0.516, 0.9228, 0.1537], ["O", 0.4307, 0.2614, 0.7993], ["O", 0.2095, 0.0292, 0.8947], ["O", 0.9812, 0.9086, 0.5997], ["O", 0.5425, 0.9109, 0.7141], ["O", 0.1191, 0.8061, 0.4332], ["O", 0.4386, 0.3432, 0.1611], ["O", 0.1323, 0.446, 0.3937], ["O", 0.4471, 0.1272, 0.0536], ["O", 0.8625, 0.5823, 0.7485], ["O", 0.1913, 0.2527, 0.7639], ["Ta", 0.7002, 0.5332, 0.8097], ["Ta", 0.9395, 0.3269, 0.7461], ["O", 0.0644, 0.1322, 0.0629], ["O", 0.8998, 0.0122, 0.7984], ["O", 0.3114, 0.5199, 0.0821], ["O", 0.3221, 0.9157, 0.4012], ["Ta", 0.3427, 0.1926, 0.1803], ["O", 0.2102, 0.1429, 0.5116], ["Ta", 0.8017, 0.4416, 0.1056], ["Ta", 0.9909, 0.903, 0.3965], ["Y", 0.3016, 0.4713, 0.267], ["Ta", 0.0064, 0.6195, 0.8431], ["O", 0.6726, 0.1397, 0.9342], ["O", 0.6599, 0.4056, 0.1832], ["O", 0.6774, 0.2502, 0.393], ["O", 0.3185, 0.4838, 0.8241], ["Ta", 0.5125, 0.7908, 0.8311], ["O", 0.6761, 0.6108, 0.3922], ["O", 0.25, 0.0538, 0.1677], ["Y", 0.86, 0.7856, 0.0368], ["Y", 0.0869, 0.2387, 0.3884], ["O", 0.3818, 0.7658, 0.9407]]}, "structure_after_r2scan": {"lattice_angstrom": [[11.373, 0.333, 0.269], [0.333, 11.371, -0.096], [0.269, -0.096, 11.012]], "sites_fractional": [["O", 0.058, 0.6572, 0.6452], ["O", 0.4393, 0.1804, 0.3121], ["O", 0.0288, 0.3557, 0.5655], ["Ta", 0.606, 0.0411, 0.0661], ["Ta", 0.5506, 0.3076, 0.2956], ["O", 0.7423, 0.9386, 0.0504], ["Y", 0.602, 0.8152, 0.2833], ["Ta", 0.1649, 0.19, 0.9191], ["O", 0.7815, 0.5364, 0.9878], ["O", 0.4501, 0.6913, 0.7005], ["Y", 0.4218, 0.3942, 0.971], ["O", 0.6591, 0.9891, 0.3832], ["O", 0.9978, 0.2, 0.8605], ["Ta", 0.2974, 0.7548, 0.3537], ["O", 0.6644, 0.1479, 0.1849], ["O", 0.7784, 0.7282, 0.2159], ["O", 0.9286, 0.7832, 0.8337], ["O", 0.5498, 0.808, 0.4818], ["O", 0.8681, 0.0296, 0.4447], ["O", 0.444, 0.419, 0.6128], ["Ta", 0.3207, 0.3787, 0.7115], ["Y", 0.5351, 0.1013, 0.7918], ["O", 0.0169, 0.6373, 0.0112], ["O", 0.8939, 0.2405, 0.3431], ["O", 0.9882, 0.8569, 0.2281], ["O", 0.9014, 0.5677, 0.4973], ["O", 0.8587, 0.2963, 0.0521], ["O", 0.2568, 0.2729, 0.0238], ["Ta", 0.6006, 0.9478, 0.5429], ["O", 0.332, 0.6514, 0.4785], ["Y", 0.8634, 0.1101, 0.9879], ["O", 0.822, 0.371, 0.7714], ["Ta", 0.2981, 0.9945, 0.5449], ["O", 0.8826, 0.7718, 0.4215], ["Ta", 0.7882, 0.1266, 0.3202], ["Ta", 0.827, 0.6255, 0.3461], ["Y", 0.525, 0.5734, 0.5287], ["O", 0.747, 0.887, 0.6056], ["O", 0.2138, 0.4823, 0.6134], ["Ta", 0.0783, 0.9948, 0.1506], ["O", 0.1534, 0.72, 0.842], ["O", 0.6784, 0.0942, 0.6426], ["Y", 0.264, 0.6723, 0.6781], ["Y", 0.065, 0.9093, 0.7982], ["Ta", 0.064, 0.5139, 0.5361], ["Y", 0.219, 0.6785, 0.036], ["O", 0.2167, 0.6683, 0.2447], ["O", 0.0734, 0.0319, 0.3286], ["O", 0.2143, 0.2922, 0.2846], ["O", 0.1913, 0.8669, 0.104], ["O", 0.8857, 0.0601, 0.1882], ["O", 0.6638, 0.549, 0.6564], ["O", 0.6383, 0.689, 0.8607], ["O", 0.8838, 0.5005, 0.2379], ["O", 0.5907, 0.4388, 0.8898], ["O", 0.5233, 0.9452, 0.924], ["Y", 0.8659, 0.7351, 0.6308], ["Ta", 0.8431, 0.0394, 0.6381], ["O", 0.4396, 0.7262, 0.2646], ["O", 0.4725, 0.4379, 0.373], ["Y", 0.3584, 0.9445, 0.0428], ["O", 0.9983, 0.9417, 0.9987], ["O", 0.035, 0.4591, 0.7993], ["O", 0.4463, 0.0533, 0.5768], ["O", 0.2408, 0.887, 0.6595], ["O", 0.9299, 0.1779, 0.6275], ["O", 0.5138, 0.9337, 0.1627], ["O", 0.4091, 0.2619, 0.8049], ["O", 0.2291, 0.0399, 0.8866], ["O", 0.9746, 0.9093, 0.6002], ["O", 0.5367, 0.9061, 0.7105], ["O", 0.1351, 0.8147, 0.4327], ["O", 0.4294, 0.3406, 0.1624], ["O", 0.1243, 0.5045, 0.3835], ["O", 0.4417, 0.1265, 0.0519], ["O", 0.8584, 0.5982, 0.769], ["O", 0.1765, 0.2739, 0.7626], ["Ta", 0.709, 0.5182, 0.8117], ["Ta", 0.9737, 0.3114, 0.7352], ["O", 0.0652, 0.1415, 0.0604], ["O", 0.8801, 0.0165, 0.7977], ["O", 0.3116, 0.5209, 0.0799], ["O", 0.3291, 0.9213, 0.3936], ["Ta", 0.3312, 0.2, 0.1865], ["O", 0.1925, 0.1186, 0.5305], ["Ta", 0.7949, 0.4329, 0.113], ["Ta", 0.9944, 0.8947, 0.4018], ["Y", 0.2961, 0.479, 0.2695], ["Ta", 0.0085, 0.6244, 0.8414], ["O", 0.6628, 0.1319, 0.9287], ["O", 0.6498, 0.3994, 0.1852], ["O", 0.6651, 0.2457, 0.3955], ["O", 0.3167, 0.4971, 0.8262], ["Ta", 0.5094, 0.7852, 0.8265], ["O", 0.6751, 0.6101, 0.3934], ["O", 0.2425, 0.0644, 0.1729], ["Y", 0.8839, 0.7998, 0.0597], ["Y", 0.0701, 0.2202, 0.409], ["O", 0.3775, 0.7694, 0.9395]]}, "run_times": ["r²SCAN and HSE06 on the channel in our DFT code, 2 runs (3 to 12 atoms): 17 to 235 s each on 16 vCPUs (AMD EPYC, Intel Xeon).", "melt, quench and vibrations of the glass with PET-MAD, 6 runs (99 atoms): 1,060 to 2,200 s each on 4 vCPUs (AMD EPYC, Intel Xeon).", "r²SCAN relaxation of the glass in our DFT code, 6 runs (99 atoms): 220 to 513 s each on 16 vCPUs (AMD EPYC, Intel Xeon).", "levels of the glass in our DFT code, once with HSE06 and twice with dielectric-dependent PBE0, 6 runs (99 atoms): 176 to 459 s each on 16 vCPUs (AMD EPYC, Intel Xeon).", "melt and quench of the film with PET-MAD, 16 runs (142 atoms): 1,502 to 2,616 s each on 4 vCPUs (AMD EPYC, Intel Xeon).", "relaxation of the sheet on the film with PET-MAD and D3, 16 runs (178 atoms): 366 to 840 s each on 4 vCPUs (AMD EPYC, Intel Xeon).", "r²SCAN+rVV10 relaxation of the stack in our DFT code, 16 runs (178 atoms): 103 to 316 s each on 16 vCPUs (AMD EPYC, Intel Xeon)."]}